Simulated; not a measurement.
{"material": "amorphous Ga₀.₇P₀.₃O₁.₈ on Si", "family": "amorphous insulators on silicon, germanium and other cubic channels", "design": {"channel": "Si", "host": "Ga", "guest": "P", "share": 0.3, "nitrogen": 0}, "what": "one periodic stack of amorphous Ga₀.₇P₀.₃O₁.₈ and Si(001), with two interfaces", "formula": "Ga32O99P14Si88", "method": "A stack is periodic, with two abrupt interfaces on Si(001), and has no native oxide, interlayer, hydrogen or fixed charge. The insulator has just enough extra anions to take the electrons of the faces' cut bonds. The insulator was melted and quenched between the faces by the learned potential PET-MAD, with every mass set to 25 u, under restraints that keep the channel whole, its back bonds free of anions, the anions apart and the film unpolarised. Then r²SCAN relaxed it for up to about eight steps at one k-point, with the channel's inner planes held, and lined up the two sides by the potentials at their atoms. The insulator's edges are medians over 6 cells of the glass alone, which PET-MAD quenched and r²SCAN relaxed. They are from PBE0 with 1/ε∞ of exact exchange, in one snapshot of PET-MAD's zero-point and 300 K vibrations. The channel's edges are HSE06's at r²SCAN's lattice, with the valence edge raised as spin–orbit coupling raises r²SCAN's. The code is our DFT code, but for the channel's lattice and spin–orbit shift and the glass's ε∞, which are VASP's.", "check_against_measurements": {"summary": "This method failed its check, against internal photoemission from one group on 12 channels and photoemission from seven groups on silicon. Between channels, a change in the insulator's conduction edge over the channel's valence edge was 0.68 eV off (root mean square), where 0.5 was allowed and predicting no change gives 0.70. A change of insulator was 0.69 eV off for electrons, against 0.64, and 0.87 for holes, against 0.92. Without silica, both were about twice as far off as predicting no change. Against internal photoemission, the conduction edges of insulators other than silica lay 0.5 eV too low on silicon, on average, and 0.5 eV too high on germanium. Barriers for holes were 0.7 eV too high on average, and Al₂O₃'s and HfO₂'s on silicon 0.9 to 2.3 eV too high. Nine of the alloy channels weren't compared, SiGe among them. The channel's gap, which the barrier for electrons subtracts, is unchecked, as are the density, the permittivity and the bonds.", "properties": {}}, "caveats": ["The potential feels no long-range field, and it sets where the ions near the interface end up, and so the interface's dipole. Melting eight pairs again in r²SCAN moved their mean barriers by up to 0.7 eV, and the standard errors leave that out.", "A stack has a gap if r²SCAN gives it over 0.3 eV at its one k-point. The others are averaged in, and the mean is unsound if they are the majority.", "By our own rule, a cell is partly crystallised if its cations' strongest Bragg peak is over half a perfect crystal's. Glassy ones have 0.15 to 0.4 of it, and some lie between.", "The hybrid's gaps of these glasses can miss those of real films by about 2 eV either way. Silica's is 9.9 eV against a measured 8.9 (Afanas'ev and Stesmans, 2000)."], "this_stack": {"electron_barrier_ev": null, "hole_barrier_ev": null, "r2scan_gap_at_one_k_point_ev": 0.064}, "mean_of_all_stacks": {"electron_barrier_ev": null, "hole_barrier_ev": null, "percent_with_a_gap": 30.0}, "partly_crystallised": false, "strongest_bragg_peak_of_the_cations": 0.232, "mean_atom_of_the_channel_faces": {"bonds_to_insulator_anions": 2.062, "bonds_to_insulator_cations": 0.0, "bonds_along_the_face": 0.0, "share_with_under_four_bonds": 0.0}, "largest_force_left_ev_angstrom": 0.088, "quench_ps": 14.4, "structure_from_learned_potential": {"lattice_angstrom": [[10.88, 0.0, 0.0], [0.0, 10.88, 0.0], [0.0, 0.0, 32.601]], "sites_fractional": [["Si", 0.9633, 0.0015, 0.417], ["Si", 0.2773, 0.2788, 0.419], ["Si", 0.959, 0.4543, 0.4191], ["Si", 0.2532, 0.759, 0.4197], ["Si", 0.5529, 0.0529, 0.4215], ["Si", 0.751, 0.2559, 0.4027], ["Si", 0.4728, 0.4961, 0.4143], ["Si", 0.7722, 0.7769, 0.4183], ["Si", 0.1231, 0.3746, 0.3777], ["Si", 0.3855, 0.131, 0.3791], ["Si", 0.1182, 0.8815, 0.3798], ["Si", 0.3672, 0.6359, 0.3731], ["Si", 0.615, 0.3882, 0.3716], ["Si", 0.8742, 0.1238, 0.3664], ["Si", 0.6247, 0.8836, 0.3788], ["Si", 0.8741, 0.6214, 0.3789], ["Si", 0.0073, 0.2528, 0.3322], ["Si", 0.252, 0.0022, 0.3374], ["Si", 0.0002, 0.7505, 0.3361], ["Si", 0.2455, 0.5014, 0.3342], ["Si", 0.4986, 0.2509, 0.3327], ["Si", 0.7453, 0.994, 0.3314], ["Si", 0.5031, 0.7549, 0.3348], ["Si", 0.7507, 0.5066, 0.3333], ["Si", 0.125, 0.125, 0.292], ["Si", 0.375, 0.375, 0.292], ["Si", 0.125, 0.625, 0.292], ["Si", 0.375, 0.875, 0.292], ["Si", 0.625, 0.125, 0.292], ["Si", 0.875, 0.375, 0.292], ["Si", 0.625, 0.625, 0.292], ["Si", 0.875, 0.875, 0.292], ["Si", 0.0, 0.0, 0.2503], ["Si", 0.25, 0.25, 0.2503], ["Si", 0.0, 0.5, 0.2503], ["Si", 0.25, 0.75, 0.2503], ["Si", 0.5, 0.0, 0.2503], ["Si", 0.75, 0.25, 0.2503], ["Si", 0.5, 0.5, 0.2503], ["Si", 0.75, 0.75, 0.2503], ["Si", 0.125, 0.375, 0.2086], ["Si", 0.375, 0.125, 0.2086], ["Si", 0.125, 0.875, 0.2086], ["Si", 0.375, 0.625, 0.2086], ["Si", 0.625, 0.375, 0.2086], ["Si", 0.875, 0.125, 0.2086], ["Si", 0.625, 0.875, 0.2086], ["Si", 0.875, 0.625, 0.2086], ["Si", 0.0, 0.25, 0.1669], ["Si", 0.25, 0.0, 0.1669], ["Si", 0.0, 0.75, 0.1669], ["Si", 0.25, 0.5, 0.1669], ["Si", 0.5, 0.25, 0.1669], ["Si", 0.75, 0.0, 0.1669], ["Si", 0.5, 0.75, 0.1669], ["Si", 0.75, 0.5, 0.1669], ["Si", 0.125, 0.125, 0.1251], ["Si", 0.375, 0.375, 0.1251], ["Si", 0.125, 0.625, 0.1251], ["Si", 0.375, 0.875, 0.1251], ["Si", 0.625, 0.125, 0.1251], ["Si", 0.875, 0.375, 0.1251], ["Si", 0.625, 0.625, 0.1251], ["Si", 0.875, 0.875, 0.1251], ["Si", 0.9969, 0.9967, 0.0813], ["Si", 0.2546, 0.2486, 0.0831], ["Si", 0.9984, 0.4982, 0.0834], ["Si", 0.2569, 0.7462, 0.0834], ["Si", 0.4982, 0.9987, 0.0832], ["Si", 0.7556, 0.2443, 0.0814], ["Si", 0.5024, 0.4921, 0.082], ["Si", 0.7565, 0.7466, 0.0826], ["Si", 0.1274, 0.3754, 0.0432], ["Si", 0.3748, 0.1215, 0.0397], ["Si", 0.1293, 0.8691, 0.0428], ["Si", 0.3775, 0.6184, 0.0402], ["Si", 0.6278, 0.3622, 0.0393], ["Si", 0.8728, 0.1172, 0.0348], ["Si", 0.6166, 0.8614, 0.0454], ["Si", 0.8769, 0.6171, 0.0388], ["Si", 0.0293, 0.2305, 0.0014], ["Si", 0.2256, 0.0152, 0.0004], ["Si", 0.034, 0.7201, 0.0017], ["Si", 0.2316, 0.5096, 0.9985], ["Si", 0.5314, 0.2061, 0.9976], ["Si", 0.7547, 0.0553, 0.9734], ["Si", 0.5243, 0.7239, 0.9996], ["Si", 0.7277, 0.5109, 0.9978], ["O", 0.5128, 0.2545, 0.711], ["Ga", 0.5483, 0.3885, 0.6803], ["Ga", 0.5693, 0.3053, 0.5908], ["O", 0.2036, 0.9922, 0.8685], ["Ga", 0.3638, 0.1122, 0.5706], ["Ga", 0.6544, 0.4395, 0.8195], ["Ga", 0.8883, 0.6367, 0.5861], ["O", 0.5818, 0.8706, 0.5692], ["O", 0.9551, 0.3618, 0.726], ["O", 0.8312, 0.2846, 0.5185], ["O", 0.9854, 0.2996, 0.9572], ["O", 0.2727, 0.9509, 0.959], ["P", 0.7765, 0.4093, 0.531], ["O", 0.8747, 0.876, 0.6744], ["O", 0.8623, 0.491, 0.5582], ["O", 0.5329, 0.5757, 0.4504], ["Ga", 0.3931, 0.9281, 0.4873], ["O", 0.6046, 0.6547, 0.5405], ["P", 0.101, 0.3942, 0.8442], ["O", 0.9882, 0.8609, 0.7535], ["O", 0.6136, 0.0769, 0.99], ["P", 0.4569, 0.5346, 0.8745], ["Ga", 0.1509, 0.7111, 0.6387], ["Ga", 0.3126, 0.6757, 0.7199], ["O", 0.0208, 0.5979, 0.773], ["O", 0.0699, 0.3843, 0.8925], ["Ga", 0.198, 0.1595, 0.5098], ["Ga", 0.5308, 0.9658, 0.7529], ["Ga", 0.8029, 0.9997, 0.7075], ["O", 0.8352, 0.7204, 0.9128], ["O", 0.7647, 0.0306, 0.6106], ["O", 0.0005, 0.4943, 0.4637], ["O", 0.3022, 0.1801, 0.907], ["O", 0.3054, 0.0285, 0.522], ["O", 0.2862, 0.5941, 0.7656], ["O", 0.5552, 0.5407, 0.9092], ["Ga", 0.8707, 0.8213, 0.5027], ["O", 0.5144, 0.1689, 0.5675], ["O", 0.8553, 0.3443, 0.4246], ["O", 0.7181, 0.2046, 0.7434], ["O", 0.4925, 0.415, 0.6271], ["O", 0.8352, 0.1469, 0.6722], ["Ga", 0.1772, 0.1577, 0.8696], ["P", 0.977, 0.2832, 0.9106], ["O", 0.8427, 0.6806, 0.716], ["O", 0.7615, 0.532, 0.8578], ["O", 0.3735, 0.9963, 0.7258], ["O", 0.7912, 0.9146, 0.9538], ["O", 0.7503, 0.4813, 0.4913], ["Ga", 0.9437, 0.7374, 0.7893], ["O", 0.4551, 0.9358, 0.8883], ["O", 0.0755, 0.3929, 0.59], ["P", 0.1953, 0.995, 0.6315], ["P", 0.2446, 0.9549, 0.7222], ["Ga", 0.0653, 0.9053, 0.854], ["O", 0.623, 0.7899, 0.8734], ["O", 0.5013, 0.2642, 0.9531], ["O", 0.2425, 0.2286, 0.5608], ["O", 0.3811, 0.6543, 0.8799], ["O", 0.155, 0.8673, 0.6175], ["P", 0.8962, 0.737, 0.6767], ["Ga", 0.3272, 0.0091, 0.9114], ["O", 0.0341, 0.7079, 0.6778], ["Ga", 0.5814, 0.9382, 0.8451], ["O", 0.6299, 0.6221, 0.99], ["P", 0.5472, 0.6434, 0.6989], ["O", 0.5162, 0.5354, 0.8319], ["O", 0.9273, 0.0718, 0.7412], ["O", 0.2219, 0.2204, 0.46], ["O", 0.7149, 0.4216, 0.6913], ["Ga", 0.7214, 0.5637, 0.7263], ["O", 0.6534, 0.395, 0.5529], ["O", 0.2811, 0.4271, 0.9616], ["O", 0.8698, 0.8874, 0.4309], ["O", 0.4647, 0.5231, 0.704], ["O", 0.3249, 0.8728, 0.4402], ["O", 0.1807, 0.2821, 0.8331], ["O", 0.7689, 0.1447, 0.9354], ["P", 0.8896, 0.8376, 0.9297], ["O", 0.2738, 0.5107, 0.5966], ["O", 0.4708, 0.7462, 0.7187], ["O", 0.8147, 0.7804, 0.8175], ["O", 0.4394, 0.7901, 0.5149], ["O", 0.4686, 0.778, 0.9585], ["O", 0.9023, 0.217, 0.6008], ["O", 0.8142, 0.9812, 0.5198], ["Ga", 0.935, 0.4531, 0.7709], ["O", 0.1267, 0.124, 0.9871], ["Ga", 0.8969, 0.129, 0.5058], ["O", 0.2895, 0.6509, 0.6623], ["O", 0.8554, 0.3096, 0.8907], ["O", 0.6881, 0.2464, 0.6272], ["Ga", 0.414, 0.5809, 0.6253], ["O", 0.5577, 0.6555, 0.6518], ["O", 0.8336, 0.7757, 0.5587], ["O", 0.9815, 0.3847, 0.8206], ["O", 0.2191, 0.8197, 0.7258], ["O", 0.0277, 0.16, 0.8966], ["O", 0.5239, 0.0118, 0.4675], ["O", 0.8393, 0.6723, 0.6386], ["Ga", 0.7418, 0.9209, 0.5695], ["O", 0.131, 0.6164, 0.9843], ["P", 0.1491, 0.5051, 0.5769], ["O", 0.7717, 0.456, 0.9545], ["O", 0.1538, 0.5271, 0.531], ["P", 0.7991, 0.1604, 0.6251], ["O", 0.0887, 0.7639, 0.8254], ["O", 0.0686, 0.6207, 0.5955], ["O", 0.6519, 0.9495, 0.7156], ["O", 0.0193, 0.7617, 0.4968], ["P", 0.0144, 0.9926, 0.7662], ["O", 0.2078, 0.6507, 0.4491], ["O", 0.3787, 0.3869, 0.4296], ["O", 0.5129, 0.8827, 0.7991], ["Ga", 0.7047, 0.4491, 0.9041], ["O", 0.1546, 0.0242, 0.753], ["O", 0.7434, 0.7409, 0.4681], ["O", 0.99, 0.8023, 0.9612], ["O", 0.5725, 0.3526, 0.7781], ["O", 0.7693, 0.5001, 0.7763], ["O", 0.6393, 0.3276, 0.868], ["O", 0.0116, 0.0159, 0.8122], ["Ga", 0.1717, 0.6308, 0.8013], ["Ga", 0.4841, 0.771, 0.9042], ["Ga", 0.8176, 0.2917, 0.7087], ["Ga", 0.7173, 0.1833, 0.8833], ["P", 0.5118, 0.7555, 0.5535], ["O", 0.3259, 0.0215, 0.6173], ["O", 0.6637, 0.1568, 0.4282], ["O", 0.1899, 0.0011, 0.68], ["P", 0.5807, 0.2352, 0.7529], ["O", 0.1701, 0.5127, 0.8415], ["O", 0.1034, 0.0917, 0.6194], ["O", 0.6934, 0.0574, 0.8507], ["O", 0.4234, 0.7047, 0.5852], ["O", 0.0427, 0.1477, 0.5326], ["O", 0.3793, 0.418, 0.8803], ["O", 0.5242, 0.1268, 0.7745], ["Ga", 0.6444, 0.61, 0.4884], ["Ga", 0.7564, 0.6988, 0.861], ["Ga", 0.0737, 0.2232, 0.5836], ["O", 0.9727, 0.0865, 0.4573], ["Ga", 0.0907, 0.616, 0.4868], ["Ga", 0.368, 0.3278, 0.9276], ["O", 0.9515, 0.9138, 0.8962]]}, "structure_after_r2scan": {"lattice_angstrom": [[10.88, 0.0, 0.0], [0.0, 10.88, 0.0], [0.0, 0.0, 32.601]], "sites_fractional": [["Si", 0.9646, 0.0014, 0.4172], ["Si", 0.2749, 0.2817, 0.4185], ["Si", 0.9562, 0.454, 0.4195], ["Si", 0.2501, 0.7593, 0.4192], ["Si", 0.553, 0.0536, 0.4222], ["Si", 0.7486, 0.2564, 0.4037], ["Si", 0.4697, 0.4967, 0.4148], ["Si", 0.773, 0.778, 0.4182], ["Si", 0.1207, 0.3761, 0.3777], ["Si", 0.3852, 0.1324, 0.3801], ["Si", 0.1169, 0.8828, 0.3797], ["Si", 0.3665, 0.6367, 0.3733], ["Si", 0.6134, 0.3891, 0.3727], ["Si", 0.8724, 0.1244, 0.3674], ["Si", 0.625, 0.8856, 0.3793], ["Si", 0.8724, 0.6211, 0.3792], ["Si", 0.0066, 0.2522, 0.3324], ["Si", 0.2527, 0.0028, 0.3375], ["Si", 0.9994, 0.7508, 0.3361], ["Si", 0.2455, 0.5015, 0.3341], ["Si", 0.4987, 0.2512, 0.3332], ["Si", 0.746, 0.9944, 0.3315], ["Si", 0.5033, 0.7549, 0.3348], ["Si", 0.7492, 0.5055, 0.3335], ["Si", 0.125, 0.125, 0.292], ["Si", 0.375, 0.375, 0.292], ["Si", 0.125, 0.625, 0.292], ["Si", 0.375, 0.875, 0.292], ["Si", 0.625, 0.125, 0.292], ["Si", 0.875, 0.375, 0.292], ["Si", 0.625, 0.625, 0.292], ["Si", 0.875, 0.875, 0.292], ["Si", 0.0, 0.0, 0.2503], ["Si", 0.25, 0.25, 0.2503], ["Si", 0.0, 0.5, 0.2503], ["Si", 0.25, 0.75, 0.2503], ["Si", 0.5, 0.0, 0.2503], ["Si", 0.75, 0.25, 0.2503], ["Si", 0.5, 0.5, 0.2503], ["Si", 0.75, 0.75, 0.2503], ["Si", 0.125, 0.375, 0.2086], ["Si", 0.375, 0.125, 0.2086], ["Si", 0.125, 0.875, 0.2086], ["Si", 0.375, 0.625, 0.2086], ["Si", 0.625, 0.375, 0.2086], ["Si", 0.875, 0.125, 0.2086], ["Si", 0.625, 0.875, 0.2086], ["Si", 0.875, 0.625, 0.2086], ["Si", 0.0, 0.25, 0.1669], ["Si", 0.25, 0.0, 0.1669], ["Si", 0.0, 0.75, 0.1669], ["Si", 0.25, 0.5, 0.1669], ["Si", 0.5, 0.25, 0.1669], ["Si", 0.75, 0.0, 0.1669], ["Si", 0.5, 0.75, 0.1669], ["Si", 0.75, 0.5, 0.1669], ["Si", 0.125, 0.125, 0.1251], ["Si", 0.375, 0.375, 0.1251], ["Si", 0.125, 0.625, 0.1251], ["Si", 0.375, 0.875, 0.1251], ["Si", 0.625, 0.125, 0.1251], ["Si", 0.875, 0.375, 0.1251], ["Si", 0.625, 0.625, 0.1251], ["Si", 0.875, 0.875, 0.1251], ["Si", 0.9976, 0.9967, 0.0819], ["Si", 0.254, 0.2492, 0.0836], ["Si", 0.9984, 0.499, 0.0839], ["Si", 0.2567, 0.7464, 0.084], ["Si", 0.4974, 0.0011, 0.0838], ["Si", 0.7554, 0.2452, 0.082], ["Si", 0.5026, 0.4921, 0.0824], ["Si", 0.7583, 0.7468, 0.0829], ["Si", 0.1271, 0.3763, 0.0442], ["Si", 0.3743, 0.1225, 0.0404], ["Si", 0.1296, 0.8696, 0.0436], ["Si", 0.3769, 0.6181, 0.0415], ["Si", 0.6278, 0.3632, 0.04], ["Si", 0.8746, 0.1199, 0.0363], ["Si", 0.6129, 0.8601, 0.0476], ["Si", 0.878, 0.6184, 0.039], ["Si", 0.0305, 0.2314, 0.003], ["Si", 0.2257, 0.0158, 0.0018], ["Si", 0.0357, 0.7208, 0.0028], ["Si", 0.2324, 0.5097, 0.0006], ["Si", 0.5326, 0.2062, 0.9994], ["Si", 0.7589, 0.0588, 0.9765], ["Si", 0.5235, 0.7228, 0.0015], ["Si", 0.7285, 0.5119, 0.9995], ["O", 0.5216, 0.2526, 0.7135], ["Ga", 0.5496, 0.3859, 0.6812], ["Ga", 0.5699, 0.3096, 0.5909], ["O", 0.2028, 0.9939, 0.8698], ["Ga", 0.361, 0.1227, 0.5667], ["Ga", 0.6544, 0.4428, 0.8216], ["Ga", 0.8942, 0.645, 0.5831], ["O", 0.5831, 0.8774, 0.5701], ["O", 0.9558, 0.3613, 0.7282], ["O", 0.8251, 0.2876, 0.521], ["O", 0.991, 0.3032, 0.9586], ["O", 0.2718, 0.9512, 0.9602], ["P", 0.7767, 0.4161, 0.5318], ["O", 0.8816, 0.8726, 0.6746], ["O", 0.8701, 0.4986, 0.5557], ["O", 0.5245, 0.5782, 0.4517], ["Ga", 0.3887, 0.932, 0.4867], ["O", 0.6012, 0.6641, 0.5395], ["P", 0.1029, 0.3963, 0.8451], ["O", 0.9985, 0.8549, 0.7556], ["O", 0.6164, 0.0769, 0.9927], ["P", 0.4566, 0.536, 0.877], ["Ga", 0.1551, 0.7145, 0.6392], ["Ga", 0.31, 0.6854, 0.7188], ["O", 0.0189, 0.5996, 0.7753], ["O", 0.0734, 0.3875, 0.8935], ["Ga", 0.1882, 0.1648, 0.5083], ["Ga", 0.5385, 0.9681, 0.7552], ["Ga", 0.8095, 0.9964, 0.7062], ["O", 0.8344, 0.7255, 0.9148], ["O", 0.7747, 0.0343, 0.6095], ["O", 0.9956, 0.4937, 0.4646], ["O", 0.3031, 0.1818, 0.9085], ["O", 0.3002, 0.0367, 0.5201], ["O", 0.2856, 0.6208, 0.7674], ["O", 0.5549, 0.5411, 0.9117], ["Ga", 0.8713, 0.8274, 0.5001], ["O", 0.512, 0.1794, 0.5652], ["O", 0.8536, 0.3426, 0.4264], ["O", 0.7263, 0.211, 0.7479], ["O", 0.4903, 0.4131, 0.6288], ["O", 0.8324, 0.1472, 0.6732], ["Ga", 0.1802, 0.16, 0.8705], ["P", 0.9809, 0.2863, 0.9121], ["O", 0.8431, 0.6776, 0.7146], ["O", 0.7609, 0.5357, 0.8596], ["O", 0.3802, 0.9977, 0.7294], ["O", 0.7957, 0.9175, 0.9573], ["O", 0.7421, 0.4819, 0.4919], ["Ga", 0.9411, 0.7382, 0.7919], ["O", 0.4528, 0.9367, 0.8896], ["O", 0.0793, 0.4006, 0.593], ["P", 0.1993, 0.0091, 0.6318], ["P", 0.2513, 0.9662, 0.7198], ["Ga", 0.0633, 0.9096, 0.8557], ["O", 0.6217, 0.7909, 0.8761], ["O", 0.5039, 0.2612, 0.9542], ["O", 0.2368, 0.2368, 0.559], ["O", 0.3803, 0.6551, 0.8826], ["O", 0.1598, 0.877, 0.6249], ["P", 0.8998, 0.7327, 0.6755], ["Ga", 0.3258, 0.011, 0.9129], ["O", 0.0364, 0.7, 0.6778], ["Ga", 0.5824, 0.9396, 0.8478], ["O", 0.6302, 0.6228, 0.9916], ["P", 0.5458, 0.6365, 0.701], ["O", 0.5159, 0.5376, 0.8344], ["O", 0.9338, 0.0655, 0.7404], ["O", 0.2132, 0.2263, 0.4591], ["O", 0.7165, 0.4199, 0.6925], ["Ga", 0.7233, 0.5627, 0.7268], ["O", 0.6608, 0.4089, 0.5582], ["O", 0.2832, 0.4267, 0.9637], ["O", 0.8743, 0.8848, 0.4338], ["O", 0.4655, 0.5165, 0.7077], ["O", 0.3202, 0.8724, 0.441], ["O", 0.1811, 0.2836, 0.8338], ["O", 0.7724, 0.1497, 0.9387], ["P", 0.8913, 0.8413, 0.9317], ["O", 0.2795, 0.5154, 0.5947], ["O", 0.473, 0.7431, 0.7198], ["O", 0.8125, 0.7846, 0.8196], ["O", 0.4276, 0.8004, 0.5191], ["O", 0.4698, 0.7811, 0.9606], ["O", 0.9015, 0.2314, 0.6045], ["O", 0.8135, 0.9869, 0.5186], ["Ga", 0.9342, 0.4542, 0.7725], ["O", 0.1275, 0.1251, 0.9884], ["Ga", 0.8934, 0.1355, 0.5043], ["O", 0.2905, 0.6457, 0.6627], ["O", 0.8587, 0.3125, 0.8928], ["O", 0.6822, 0.2418, 0.6284], ["Ga", 0.4156, 0.58, 0.6251], ["O", 0.5581, 0.6465, 0.6542], ["O", 0.8338, 0.7832, 0.5578], ["O", 0.982, 0.3884, 0.8224], ["O", 0.2212, 0.8327, 0.7143], ["O", 0.0315, 0.1631, 0.8982], ["O", 0.5238, 0.0103, 0.4682], ["O", 0.8443, 0.673, 0.6367], ["Ga", 0.7432, 0.9266, 0.5677], ["O", 0.1326, 0.617, 0.9857], ["P", 0.1524, 0.5094, 0.5764], ["O", 0.7733, 0.4584, 0.956], ["O", 0.1525, 0.5241, 0.5305], ["P", 0.799, 0.1642, 0.6257], ["O", 0.0821, 0.7626, 0.8301], ["O", 0.0759, 0.6291, 0.5945], ["O", 0.66, 0.9504, 0.7184], ["O", 0.0165, 0.7557, 0.5016], ["P", 0.0207, 0.9887, 0.7662], ["O", 0.2054, 0.6506, 0.4489], ["O", 0.3755, 0.3889, 0.431], ["O", 0.52, 0.8831, 0.8011], ["Ga", 0.7056, 0.4519, 0.906], ["O", 0.1603, 0.0211, 0.7534], ["O", 0.7413, 0.7417, 0.4678], ["O", 0.994, 0.8035, 0.9619], ["O", 0.5729, 0.354, 0.7809], ["O", 0.7693, 0.5039, 0.7778], ["O", 0.642, 0.3299, 0.87], ["O", 0.0158, 0.0165, 0.812], ["Ga", 0.1685, 0.6369, 0.8033], ["Ga", 0.482, 0.7733, 0.9063], ["Ga", 0.8203, 0.2908, 0.7095], ["Ga", 0.72, 0.1871, 0.8865], ["P", 0.5105, 0.7633, 0.5546], ["O", 0.3261, 0.033, 0.6142], ["O", 0.6638, 0.1574, 0.4302], ["O", 0.2078, 0.0364, 0.6802], ["P", 0.5875, 0.2372, 0.7557], ["O", 0.1738, 0.5136, 0.8416], ["O", 0.1013, 0.0983, 0.6187], ["O", 0.6943, 0.057, 0.856], ["O", 0.4307, 0.711, 0.5885], ["O", 0.0352, 0.1558, 0.5333], ["O", 0.3789, 0.4196, 0.8827], ["O", 0.5329, 0.1281, 0.7776], ["Ga", 0.6404, 0.6139, 0.4877], ["Ga", 0.7557, 0.7023, 0.8632], ["Ga", 0.071, 0.2323, 0.5834], ["O", 0.9784, 0.0836, 0.4585], ["Ga", 0.0887, 0.6148, 0.4862], ["Ga", 0.3701, 0.328, 0.9297], ["O", 0.9508, 0.9196, 0.8982]]}, "definitions": "The barrier for holes is the channel's valence edge less the insulator's, and that for electrons is the insulator's conduction edge less the channel's. By our own rule, the glass's valence edge passes over one filled level for every 20 anions, which in oxides usually puts it 0.2 to 0.7 eV under the highest, and with nitrogen can put it further. Its conduction edge passes over up to as many empty levels that are spread over fewer than ten atoms.", "notes_on_the_results": {"why_null": "Most of this design's stacks have no gap, so charge can cross their interfaces and pin the line-up. The mean barriers are left null, as are those of each stack with no gap."}, "run_times": ["r²SCAN and HSE06 on the channel's crystal in our DFT code (8 atoms): 26 s on 16 vCPUs (Intel Xeon).", "melt, quench and vibrations of the glass with PET-MAD, 6 runs (112 atoms): 981 to 3,037 s each on 4 vCPUs (AMD EPYC, Intel Xeon).", "r²SCAN relaxation of the glass in our DFT code, 6 runs (112 atoms): 212 to 988 s each on 16 vCPUs (AMD EPYC, Intel Xeon).", "levels of the glass in our DFT code, once with HSE06 and twice with dielectric-dependent PBE0, 6 runs (112 atoms): 324 to 990 s each on 16 vCPUs (AMD EPYC, Intel Xeon).", "melt and quench of the insulator on the channel with PET-MAD, 10 runs (233 atoms): 658 to 1,664 s each on 16 vCPUs (AMD EPYC, Intel Xeon).", "r²SCAN relaxation of the stack in our DFT code, 10 runs (233 atoms): 128 to 502 s each on 16 vCPUs (AMD EPYC, Intel Xeon)."]}